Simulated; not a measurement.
{"formula": "La2SnF8", "space_group": "C2/m", "property": "Bader charges", "method": {"name": "r²SCAN, with Bader's analysis of the density", "program": "our DFT code", "known_error": "In our tests on over 100 crystals, our DFT code's and VASP's mean charges of an element differed by 0.01 e in the median, and by about 0.3 e at most, in perchlorates, where our DFT code's match a calculation with all the electrons."}, "notes": ["A Bader charge is not an oxidation state: in a salt it's usually smaller, and in an alloy it also counts how the atoms share the space.", "Our own script averages the atoms' charges, and gives any maximum of the density on a bond between two like atoms of a non-metal or metalloid to those atoms.", "The values leave out spin–orbit coupling.", "The remaining notes are on the crystal's structure and ground state.", "The gap of a halide in r²SCAN is typically 25 to 35% too narrow, by our tests."], "structure": {"cell": {"a": 14.515, "b": 4.006, "c": 5.841, "beta": 112.19}, "sites": [["La", "4i", 0.3286, 0, 0.3261], ["Sn", "2a", 0, 0, 0], ["F", "4i", 0.0973, 0, 0.4479], ["F", "4i", 0.1754, 0, 0.9542], ["F", "4i", 0.2896, 0, 0.6859], ["F", "4i", 0.4731, 0, 0.2219]], "relaxed_in": "r²SCAN", "starting_structure": "a calculated one from the Alexandria database"}, "values": {"mean_charges_e": {"La": 2.39, "Sn": 1.69, "F": -0.81}, "mean_basin_volumes_Å3": {"La": 17.1, "Sn": 18.5, "F": 13.1}}, "ground_state": {"method": "r²SCAN", "program": "our DFT code", "energy_above_hull_meV_per_atom": 64, "magnetic_order": "none"}, "run_times": {"this_property": ["Our DFT code, r²SCAN single point with Bader charges (11 atoms, 243 k-points): 15 s on 4 vCPUs (AMD EPYC)."]}}